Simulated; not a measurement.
{"formula": "Sr2Ti7O16", "space_group": "R-3", "property": "barrier to an ion's migration", "of": {"ion": "O", "charge": -2, "mechanism": "vacancy", "path": "the easiest that leads in all three directions"}, "method": {"name": "r²SCAN in a supercell, on paths from nudged elastic bands in the learned potential PET-MAD", "program": "The DFT code, with UPET 0.3.1 and ASE 3.30 for the paths", "known_error": "For doubly charged ions in crystals without moments we have compared only four barriers with measurements, which plain r²SCAN missed by 0.1 to 0.3 eV, three of them too low; the highest of those barriers is about 2.7 eV."}, "notes": ["The barrier is the least energy, above the lowest form of one isolated vacancy, at which the hops that were found join into one network in three directions. The energy to make the vacancy, its binding to other defects, and zero-point motion are left out.", "The supercell has 100 atoms and repeats every 10.9 Å, with the crystal's lattice held. The vacancy is made by removing O²⁻, against a uniform background charge, so no polaron goes with it.", "The potential's own figures and the size corrections come from structures that the learned potential PET-MAD relaxed and DFT didn't. The potential was trained on r²SCAN, and has no notion of charge.", "Each energy has its own size correction, for the strain between the defect and its periodic copies, which the potential finds in a cell of 200 atoms. By a sum over point charges, the charge's interaction with its copies makes the barrier too high by about 0.5 eV divided by the static permittivity, which wasn't calculated.", "An element's sites are numbered in the order in which the structure lists them.", "The search follows a limited number of forms and hops, and can miss a lower path.", "Fixed settings of the search for hops, unless a run says otherwise: BFGS relaxes the defect's forms to 0.015 eV/Å or for 150 steps, whichever comes first. Each hop is first relaxed halfway along, in up to 5 of the roomiest ways past the atoms in between. Only hops that may bear on a barrier, and a few more, get a band, by one of those ways. Another way gets one only if its middle lies below that band's top, so a lower way can be missed. A band starts with 5 to 9 images between its ends, and has springs of 1 eV/Å² and the improved tangent. FIRE moves it to 0.3 eV/Å or for 25 steps, and then, with its top image climbing and looser limits for the others, to 0.04 eV/Å or for 80 steps. A band that passes a resting place is split there. A top image that hasn't settled is then moved on its own, by BFGS. A hop is given up if its ends relax to other places, if over 0.12 eV/Å is left on its top image, or if an atom jumps over 2.2 Å between images. In a larger cell BFGS relaxes each form and saddle to 0.01 eV/Å or for 110 steps, with a saddle kept from moving along its unstable mode, or along its band if none is found. It counts as lost there if its fastest atom's distance to one of its 4 nearest neighbours changes by over 0.3 Å. Any band still running 120 minutes into the search is stopped, and so is any relaxation at 180 minutes.", "Fixed settings of the denser bands in PET-MAD: up to 12 hops that still have no saddle, and may decide the easiest path or the barrier that was asked for, get such bands from two starts, and keep the lower. Those have 7 to 35 images between their ends, whatever number the run has set, and springs of 5 eV/Å². FIRE moves them whole for up to 250 steps, and only then do their top images climb, by BFGS. They are given up 220 minutes into the search, and in this potential the search's other two limits on time are 180 minutes longer than usual.", "Fixed settings of DFT's correction of a hop: it takes up to 10 quasi-Newton steps, which start from the potential's force constants and move no atom over 0.2 Å. They end once the next is predicted to change the energy by under 0.02 eV, or 0.06 after the last that is allowed, and that change is added. A saddle whose first forces reach 0.15 eV/Å (rms) is also tested by a step off it, if any step is left.", "The remaining notes are on the crystal's structure and ground state.", "The gap in r²SCAN is typically 20 to 30% too narrow, by our tests."], "caution": "Some of these results are doubtful; see the notes after them.", "values": {"barrier_in_all_three_directions_eV": 2.93, "hops_calculated_in_DFT": [{"between": "O3 and O3", "length_Å": 2.77, "saddle_above_the_lowest_form_eV": 2.93}], "neighbours_of_the_moving_ion": {"at_the_limiting_saddle": "1 Ti at 1.77 Å and 1 Sr at 2.26 Å", "nearest_other_atom_there": "O at 2.60 Å", "nearest_Ti_there_had_they_not_moved": "1.53 Å", "nearest_Ti_when_it_is_on_its_lattice_site": "2 at 1.91 to 1.98 Å"}, "size_correction_in_the_barrier_eV": 0.13, "by_the_learned_potential_alone": {"barrier_in_all_three_directions_eV": 2.8, "energies_along_the_limiting_hop_without_size_correction_eV": [2.07, 2.3, 2.57, 2.68, 2.58, 2.33, 2.08], "limiting_hop_bows_by_Å": 0.1}}, "structure": {"cell": {"a": 6.094, "c": 25.025}, "sites": [["Sr", "6c", 0, 0, 0.3333], ["Ti", "3a", 0, 0, 0], ["Ti", "18f", 0.0007, 0.3731, 0.8831], ["O", "6c", 0, 0, 0.2323], ["O", "6c", 0, 0, 0.4322], ["O", "18f", 0.0059, 0.2699, 0.9551], ["O", "18f", 0.0171, 0.2837, 0.1373]], "relaxed_in": "r²SCAN", "starting_structure": "a guess, made by putting other elements into a known structure and scaling its cell"}, "ground_state": {"method": "r²SCAN", "program": "dft", "energy_above_hull_meV_per_atom": 69, "magnetic_order": "none"}, "notes_on_the_results": {"notes": ["As the potential relaxes it, without DFT, the vacancy is lowest at O2. It is 2.16 eV higher at O1 and 2.18 eV higher at O3. A plain vacancy at O4 isn't stable.", "The path also needs 2 other kinds of hop, with lower saddles, which this calculation left to the potential.", "On the potential's vacancy and saddle, r²SCAN found forces of 0.17 eV/Å (rms). Relaxing them in r²SCAN moved atoms by up to 0.06 Å. That took 1 step for the vacancy and 1 step for the saddle.", "Of 36 candidate hops, the potential has a finished band for 14. The search dropped 2 of the 36 beforehand, for lying over about 8 eV halfway or for sliding to another resting place. With no correction for the cell's size, it has the limiting hop's top at 2.68 eV. The lowest hops that this calculation left to the potential are one from O2 to O3, of 2.65 Å, with its top at 2.12 eV; one from O2 to O1, in which 2 atoms move, but not in step, by 2.47 and 2.36 Å, at 2.12 eV; one from O2 to O1, in which 2 atoms move, but not in step, by 3.25 and 2.47 Å, at 2.35 eV. Those with no finished band include one from O1 to O1, of 4.81 Å, whose roughly relaxed middle lies at 1.30 eV (though its saddle is probably over 2.06).", "No barrier is given for the easiest path, since one candidate hop's saddle wasn't reached or wasn't sought, and the learned potential's rough energy halfway along it, 1.12 eV in this supercell, leaves open that this hop gives a lower path, once 0.05 eV is allowed for that energy's error.", "In the supercell the potential has 2.35 eV for the saddle that limits its own easiest path, and on the same structures, with no atom moved, a second potential, PET-OMat, has 2.10 eV."]}, "run_times": {"this_property": ["The learned potential PET-MAD, relaxations and nudged elastic bands for a vacancy's hops, then single points of the smaller cell in PET-OMat (99 atoms, at least 14 paths, minima and saddles relaxed again with 199 atoms): 4.6 h on 16 vCPUs (AMD EPYC).", "The learned potential PET-MAD, finite-difference Hessian to precondition DFT's steps, 2 runs (99 atoms): 88 to 97 s each on 4 vCPUs.", "r²SCAN single point, 5 runs (99 atoms, 1 k-point, charged cell): 27 to 38 s each on 4 vCPUs, summing to 2.6 min.", "Together these used 74 vCPU-hours."]}}